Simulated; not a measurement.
{"formula": "RbTlSbF5", "space_group": "Cmcm", "property": "electric field gradients and quadrupole couplings", "method": {"name": "r²SCAN", "program": "dft", "known_error": "In our tests on 74 crystals, 83 quadrupole couplings of various elements lay typically 10% from the measured ones, and within 25% four times in five, though small ones can be far off."}, "notes": ["The gradients are for atoms at rest. Vzz is the tensor's principal value of largest size. A coupling is the size of eQVzz/h, for the isotope's tabulated quadrupole moment Q (Stone, IAEA, INDC(NDS)-0833, 2021). A site's number counts its element's sites in the structure's order.", "Spin–orbit coupling is left out, which can move the gradients at and beside Tl and Sb. In our tests it moved some heavy elements' by next to nothing, and Bi's in Bi₂Se₃ by over half.", "We haven't compared a gradient at Tl with measurement, so the known error doesn't cover it.", "The remaining notes are on the crystal's structure and ground state.", "Without spin–orbit coupling, the gap in r²SCAN of a halide of Tl or Pb is typically about 10% too narrow.", "With spin–orbit coupling a gap in r²SCAN is usually too narrow, so it needn't be nearer the real one than the gap without."], "values": {"sites": {"Rb": {"Vzz_1e21_V_per_m2": -2.5, "asymmetry": 0.21, "isotope": "87Rb", "quadrupole_coupling_size_MHz": 8.07, "highest_NQR_line_MHz": 4.06}, "Tl": {"Vzz_1e21_V_per_m2": 1.26, "asymmetry": 0.51}, "Sb": {"Vzz_1e21_V_per_m2": -31.2, "asymmetry": 0.13, "Vzz_axis": "along b (towards a neighbouring F)", "isotope": "121Sb", "quadrupole_coupling_size_MHz": 410, "highest_NQR_line_MHz": 123}, "F1": {"Vzz_1e21_V_per_m2": 13.1, "asymmetry": 0.02}, "F2": {"Vzz_1e21_V_per_m2": 7.42, "asymmetry": 0.27}}}, "structure": {"cell": {"a": 6.347, "b": 13.572, "c": 6.943}, "sites": [["Rb", "4c", 0, 0.0594, 0.25], ["Tl", "4c", 0, 0.7454, 0.25], ["Sb", "4c", 0, 0.4116, 0.25], ["F", "4c", 0, 0.2672, 0.25], ["F", "16h", 0.2368, 0.3833, 0.048]], "relaxed_in": "r²SCAN", "starting_structure": "a calculated one, made by putting other elements into a structure from the Materials Project or the Crystallography Open Database and relaxing it with the learned potential PET-OMat"}, "ground_state": {"method": "r²SCAN", "program": "dft", "energy_above_hull_meV_per_atom": 20, "magnetic_order": "none"}, "notes_on_the_results": {"notes": ["By Löwdin's projections, Sb's p orbital along the axis of Vzz holds 0.73 electrons, and the two across it 0.45 each on average. These counts move charge from anions to cations, so they compare only between sites with like neighbours, and to about 0.03 electron. In our tests such counts followed large changes of a gradient, but not always those of about 10%.", "The remaining notes are on the crystal's structure and ground state.", "The crystal lies 20 meV per atom above another structure of this formula, one from our own calculations in space group Cmcm too but with its atoms arranged differently."]}, "run_times": {"this_property": ["r²SCAN single point with electric field gradients (16 atoms, 144 k-points): 38 s on 4 vCPUs (Intel Xeon).", "r²SCAN single point (16 atoms, 144 k-points): 39 s on 4 vCPUs (Intel Xeon).", "Together these used 5.1 vCPU-minutes."]}}